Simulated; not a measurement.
{"formula": "Mg3Pt2Si2", "space_group": "Pbcm", "property": "electric field gradients and quadrupole couplings", "method": {"name": "r²SCAN", "program": "dft", "known_error": "These runs use's own PAW data, which differ from the ground state's."}, "notes": ["The gradients are for atoms at rest. Vzz is the tensor's principal value of largest size. A coupling is the size of eQVzz/h, for the isotope's tabulated quadrupole moment Q (Stone, IAEA, INDC(NDS)-0833, 2021). A site's number counts its element's sites in the structure's order.", "Spin–orbit coupling is left out, which can move the gradients at and beside Pt. In our tests it moved some heavy elements' by next to nothing, and Bi's in Bi₂Se₃ by over half.", "We haven't compared a gradient at Pt with measurement, so the known error doesn't cover it."], "caution": "Some of these results are doubtful; see the notes after them.", "structure": {"cell": {"a": 5.261, "b": 7.383, "c": 12.557}, "sites": [["Mg", "4d", 0.1286, 0.2359, 0.25], ["Mg", "8e", 0.3641, 0.6153, 0.6016], ["Pt", "8e", 0.1515, 0.5312, 0.0928], ["Si", "4c", 0.115, 0.25, 0], ["Si", "4d", 0.3835, 0.5907, 0.25]], "relaxed_in": "r²SCAN", "starting_structure": "a guess, made by putting other elements into another crystal's structure, and relaxing or resizing it with learned potentials"}, "values": {"sites": {"Mg1": {"Vzz_1e21_V_per_m2": 0.58, "asymmetry": 0.97, "isotope": "25Mg", "quadrupole_coupling_size_MHz": 2.8, "highest_NQR_line_MHz": 0.744}, "Mg2": {"Vzz_1e21_V_per_m2": 1.32, "asymmetry": 0.99, "isotope": "25Mg", "quadrupole_coupling_size_MHz": 6.34, "highest_NQR_line_MHz": 1.68}, "Pt": {"Vzz_1e21_V_per_m2": 21.1, "asymmetry": 0.34, "Vzz_axis": "at 89° to its shortest bond (to Si)"}, "Si1": {"Vzz_1e21_V_per_m2": -4.4, "asymmetry": 0.11}, "Si2": {"Vzz_1e21_V_per_m2": 3.62, "asymmetry": 0.02}}}, "ground_state": {"method": "r²SCAN", "program": "dft", "energy_above_hull_meV_per_atom": 0, "magnetic_order": "none"}, "notes_on_the_results": {"notes": ["By Löwdin's projections in the DFT code, Pt's d orbitals hold 9.19 electrons, and dxy + dx²−y² − (dxz + dyz)/2 − dz² is −0.24, with z along the axis of Vzz. These counts move charge from anions to cations, so they compare only between sites with like neighbours, and to about 0.03 electron. A positive imbalance makes Vzz more positive, but uneven p orbitals, which aren't counted, often outweigh it.", "The gradient at Pt is what is left of large parts that cancel.", "At Mg1, Mg2, Si1 and Si2, a coarser mesh of k-points may change the gradient by up to a quarter, or by 0.04 × 10²¹ V/m² where it is small.", "Where the asymmetry is near 1, Vzz's sign and axis say little."]}, "run_times": {"this_property": ["r²SCAN single point with electric field gradients (28 atoms, 210 k-points): 2.1 min on 4 vCPUs (Intel Xeon).", "r²SCAN single point with electric field gradients on a coarser k-mesh as a check (28 atoms, 120 k-points): 59 s on 4 vCPUs (Intel Xeon).", "r²SCAN single point (28 atoms, 180 k-points): 33 s on 16 vCPUs (Intel Xeon).", "Together these used 21 vCPU-minutes."]}}